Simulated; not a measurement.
{"series": "Ions by the loss of Cl from GeHₙMeCl, in the gas", "what_changes": "the number of H ligands, n", "about": "These values are gathered from the members' own records, and the series may have further members that aren't given here. A pair of members is compared in the methods that have both. The methods disagree on it if two put it in opposite orders, each by more than any stated margin, and it's otherwise too close to tell if one is within that margin. Signs are counted likewise. A percentage is null where the mean size is within the margin. Agreement between methods doesn't show that they're right.", "quantities": [{"quantity": "the threshold at 0 K of dissociative attachment, with the electron on what is lost, in eV", "methods_and_checks": ["A threshold is the least energy that an electron has to bring for the parts at rest, with no barrier or resonance calculated, and a negative one means that the step gives out energy. Single points in PySCF, in a triple-zeta basis with diffuse functions (quadruple zeta for CCSD(T)), on ωB97X-D3(BJ) structures, with a shared spin–orbit shift and, unless the value is vertical, zero-point energy. A member may never have been made. Each ion has the lowest form that any start reached. Other isomers weren't searched for, and may lie lower. Thresholds of attachment aren't checked against measurements."], "members": [{"member": "e⁻ + GeMeCl → GeMe + Cl⁻", "ωB97M-V": 0.59, "PBE0-D3(BJ)": 0.64, "r²SCAN-D4": 0.62, "B2GP-PLYP-D3(BJ)": 0.63, "CCSD(T)": 0.6}, {"member": "e⁻ + GeHMeCl → GeHMe + Cl⁻", "ωB97M-V": -0.52, "PBE0-D3(BJ)": -0.3, "r²SCAN-D4": -0.24, "B2GP-PLYP-D3(BJ)": -0.4, "CCSD(T)": -0.48}, {"member": "e⁻ + GeH2MeCl → GeH2Me + Cl⁻", "ωB97M-V": 0.66, "PBE0-D3(BJ)": 0.69, "r²SCAN-D4": 0.62, "B2GP-PLYP-D3(BJ)": 0.72, "CCSD(T)": 0.71}], "agreement": {"margin": 0.05, "all methods": {"on_each_member's_sign": {"agree": 3, "disagree": 0}, "on_each_pair's_order": {"agree": 2, "disagree": 0, "too_close_to_tell": 1}}, "PBE0-D3(BJ) against ωB97M-V": {"on_each_member's_sign": {"agree": 3, "disagree": 0}, "on_each_pair's_order": {"agree": 2, "disagree": 0, "too_close_to_tell": 1}, "mean_difference": 0.1, "mean_absolute_difference_as_percent_of_the_mean_size": 16.9, "mean_absolute_difference_in_changes_between_members_as_percent_of_their_mean_size": 16.1}, "r²SCAN-D4 against ωB97M-V": {"on_each_member's_sign": {"agree": 3, "disagree": 0}, "on_each_pair's_order": {"agree": 2, "disagree": 0, "too_close_to_tell": 1}, "mean_difference": 0.09, "mean_absolute_difference_as_percent_of_the_mean_size": 19.8, "mean_absolute_difference_in_changes_between_members_as_percent_of_their_mean_size": 27.1}, "B2GP-PLYP-D3(BJ) against ωB97M-V": {"on_each_member's_sign": {"agree": 3, "disagree": 0}, "on_each_pair's_order": {"agree": 3, "disagree": 0}, "mean_difference": 0.0733, "mean_absolute_difference_as_percent_of_the_mean_size": 12.4, "mean_absolute_difference_in_changes_between_members_as_percent_of_their_mean_size": 6.8}, "CCSD(T) against ωB97M-V": {"on_each_member's_sign": {"agree": 3, "disagree": 0}, "on_each_pair's_order": {"agree": 3, "disagree": 0}, "mean_difference": 0.0333, "mean_absolute_difference_as_percent_of_the_mean_size": 5.6, "mean_absolute_difference_in_changes_between_members_as_percent_of_their_mean_size": 3.4}}}, {"quantity": "the threshold at 0 K of dissociative ionisation, in eV", "methods_and_checks": ["A threshold is the least energy that an electron has to bring for the parts at rest, with no barrier or resonance calculated, and a negative one means that the step gives out energy. Single points in PySCF, in a triple-zeta basis with diffuse functions (quadruple zeta for CCSD(T)), on ωB97X-D3(BJ) structures, with a shared spin–orbit shift and, unless the value is vertical, zero-point energy. A member may never have been made. Each ion has the lowest form that any start reached. Other isomers weren't searched for, and may lie lower. The check that follows covers only the members that are marked as within it. On 16 measured thresholds of dissociative ionisation (of halomethanes, three hydrides and three carbonyls), ωB97M-V is off by a mean of 0.25 eV (2.1%), which passes the limit of 3% that was set beforehand, as do its trends."], "members": [{"member": "e⁻ + GeMeCl → GeMe⁺ + Cl + 2 e⁻", "ωB97M-V": 11.07, "PBE0-D3(BJ)": 11.17, "r²SCAN-D4": 11.31, "B2GP-PLYP-D3(BJ)": 11.09, "CCSD(T)": 11.13}, {"member": "e⁻ + GeHMeCl → GeHMe⁺ (rearranged) + Cl + 2 e⁻", "note": "GeHMe⁺ has 1 stretched or broken Ge–H bond (2.23 Å) and 1 new C–H contact at a bonding distance (1.11 Å). So this value isn't comparable with an intact ion's.", "ωB97M-V": 11.2, "PBE0-D3(BJ)": 11.39, "r²SCAN-D4": 11.61, "B2GP-PLYP-D3(BJ)": 11.29, "CCSD(T)": 11.36}, {"member": "e⁻ + GeH2MeCl → GeH2Me⁺ + Cl + 2 e⁻", "ωB97M-V": 11.49, "PBE0-D3(BJ)": 11.53, "r²SCAN-D4": 11.63, "B2GP-PLYP-D3(BJ)": 11.47, "CCSD(T)": 11.56}], "agreement": {"margin": 0.05, "all methods": {"on_each_member's_sign": {"agree": 3, "disagree": 0}, "on_each_pair's_order": {"agree": 2, "disagree": 0, "too_close_to_tell": 1}}, "PBE0-D3(BJ) against ωB97M-V": {"on_each_member's_sign": {"agree": 3, "disagree": 0}, "on_each_pair's_order": {"agree": 3, "disagree": 0}, "mean_difference": 0.11, "mean_absolute_difference_as_percent_of_the_mean_size": 1.0, "mean_absolute_difference_in_changes_between_members_as_percent_of_their_mean_size": 35.7}, "r²SCAN-D4 against ωB97M-V": {"on_each_member's_sign": {"agree": 3, "disagree": 0}, "on_each_pair's_order": {"agree": 2, "disagree": 0, "too_close_to_tell": 1}, "mean_difference": 0.263, "mean_absolute_difference_as_percent_of_the_mean_size": 2.3, "mean_absolute_difference_in_changes_between_members_as_percent_of_their_mean_size": 64.3}, "B2GP-PLYP-D3(BJ) against ωB97M-V": {"on_each_member's_sign": {"agree": 3, "disagree": 0}, "on_each_pair's_order": {"agree": 3, "disagree": 0}, "mean_difference": 0.03, "mean_absolute_difference_as_percent_of_the_mean_size": 0.4, "mean_absolute_difference_in_changes_between_members_as_percent_of_their_mean_size": 26.2}, "CCSD(T) against ωB97M-V": {"on_each_member's_sign": {"agree": 3, "disagree": 0}, "on_each_pair's_order": {"agree": 3, "disagree": 0}, "mean_difference": 0.0967, "mean_absolute_difference_as_percent_of_the_mean_size": 0.9, "mean_absolute_difference_in_changes_between_members_as_percent_of_their_mean_size": 23.8}}}, {"quantity": "the threshold at 0 K of dissociative attachment, with the electron on what remains, in eV", "methods_and_checks": ["A threshold is the least energy that an electron has to bring for the parts at rest, with no barrier or resonance calculated, and a negative one means that the step gives out energy. Single points in PySCF, in a triple-zeta basis with diffuse functions (quadruple zeta for CCSD(T)), on ωB97X-D3(BJ) structures, with a shared spin–orbit shift and, unless the value is vertical, zero-point energy. A member may never have been made. Each ion has the lowest form that any start reached. Other isomers weren't searched for, and may lie lower. Thresholds of attachment aren't checked against measurements."], "members": [{"member": "e⁻ + GeMeCl → GeMe⁻ + Cl", "ωB97M-V": 3.46, "PBE0-D3(BJ)": 3.31, "r²SCAN-D4": 3.23, "B2GP-PLYP-D3(BJ)": 3.39, "CCSD(T)": 3.3}, {"member": "e⁻ + GeHMeCl → GeHMe⁻ + Cl", "ωB97M-V": 2.36, "PBE0-D3(BJ)": 2.39, "r²SCAN-D4": 2.38, "B2GP-PLYP-D3(BJ)": 2.38, "CCSD(T)": 2.28}, {"member": "e⁻ + GeH2MeCl → GeH2Me⁻ + Cl", "ωB97M-V": 2.84, "PBE0-D3(BJ)": 2.88, "r²SCAN-D4": 2.85, "B2GP-PLYP-D3(BJ)": 2.91, "CCSD(T)": 2.83}], "agreement": {"margin": 0.05, "all methods": {"on_each_member's_sign": {"agree": 3, "disagree": 0}, "on_each_pair's_order": {"agree": 3, "disagree": 0}}, "PBE0-D3(BJ) against ωB97M-V": {"on_each_member's_sign": {"agree": 3, "disagree": 0}, "on_each_pair's_order": {"agree": 3, "disagree": 0}, "mean_difference": -0.0267, "mean_absolute_difference_as_percent_of_the_mean_size": 2.5, "mean_absolute_difference_in_changes_between_members_as_percent_of_their_mean_size": 17.3}, "r²SCAN-D4 against ωB97M-V": {"on_each_member's_sign": {"agree": 3, "disagree": 0}, "on_each_pair's_order": {"agree": 3, "disagree": 0}, "mean_difference": -0.0667, "mean_absolute_difference_as_percent_of_the_mean_size": 3.0, "mean_absolute_difference_in_changes_between_members_as_percent_of_their_mean_size": 22.7}, "B2GP-PLYP-D3(BJ) against ωB97M-V": {"on_each_member's_sign": {"agree": 3, "disagree": 0}, "on_each_pair's_order": {"agree": 3, "disagree": 0}, "mean_difference": 0.00667, "mean_absolute_difference_as_percent_of_the_mean_size": 1.8, "mean_absolute_difference_in_changes_between_members_as_percent_of_their_mean_size": 12.7}, "CCSD(T) against ωB97M-V": {"on_each_member's_sign": {"agree": 3, "disagree": 0}, "on_each_pair's_order": {"agree": 3, "disagree": 0}, "mean_difference": -0.0833, "mean_absolute_difference_as_percent_of_the_mean_size": 2.9, "mean_absolute_difference_in_changes_between_members_as_percent_of_their_mean_size": 13.6}}}]}